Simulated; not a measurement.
{"formula": "Ag3CuS2", "space_group": "I4_1/amd", "property": "the band gap in the modified Becke–Johnson potential, a semilocal stand-in for a hybrid", "method": {"name": "the mBJ potential, starting from the crystal as relaxed in r²SCAN", "program": "VASP 6.6.1", "run_in": "mBJ", "in_general": "Tran and Blaha's potential (2009) is made for gaps. It is self-consistent on the ground state's structure and magnetic order, without spin–orbit coupling. In our tests against measured gaps, it erred by 0.2 eV without bias for 29 common s–p semiconductors, where r²SCAN was 0.55 too low. mBJ averaged 0.7 too low for wide-gap insulators, 0.4 for empty d shells and 1.3 for copper(I). Open d shells can be far off. VASP gives the potential and its levels, and our own scripts find the band edges.", "caveats": ["The authors of mBJ fitted its two parameters to the measured band gaps of 23 solids, and this crystal may have been among them."]}, "structure": {"origin_choice": 2, "cell": {"a": 8.537, "c": 12.064}, "sites": [["Ag", "8c", 0, 0, 0], ["Ag", "16g", 0.3153, 0.5653, 0.875], ["Cu", "8e", 0, 0.25, 0.2245], ["S", "16h", 0, -0.0023, 0.2131]], "relaxed_in": "r²SCAN", "starting_structure": "a measured one from the Crystallography Open Database"}, "values": {"band_gap_in_mBJ_in_eV": 1.01, "excess_of_the_least_direct_gap_over_the_band_gap_in_mBJ_in_eV": 0}, "notes_on_the_results": {"notes": ["Band gap in mBJ, by VASP, on the structure that r²SCAN gave: 1.01 eV, direct, at Γ.", "The potential's strength c, which follows from the cell's mean of |∇ρ|/ρ, is 1.27. Becke and Johnson's own potential has c = 1.", "Band gap in r²SCAN itself, by our DFT code in the ground state: 0.47 eV, direct, at Γ."]}, "run_times": {"this_calculation": ["VASP, mBJ ground state and band-edge search (24 atoms, 75 k-points): 24 min on 16 vCPUs (AMD EPYC)."]}}